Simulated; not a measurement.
{"formula": "YMn2Si2C", "space_group": "P4/mmm", "property": "electric field gradients and quadrupole couplings", "method": {"name": "r²SCAN", "program": "dft", "known_error": "In our tests on 74 crystals, none a known magnet or with a U, 83 quadrupole couplings lay typically 10% from the measured ones, but small ones can be far off, and in four salts with nearly degenerate d orbitals Fe's Mössbauer splittings were mostly 1.6 to 3 times too large."}, "notes": ["The gradients are for atoms at rest. Vzz is the tensor's principal value of largest size. A coupling is the size of eQVzz/h, for the isotope's tabulated quadrupole moment Q (Stone, IAEA, INDC(NDS)-0833, 2021).", "The gradients are those of the magnetic state, whose order, uneven filling of the orbitals or slight distortion can give a site a gradient or an asymmetry that the structure's symmetry forbids. Where it makes a site's atoms differ, the largest is given. An NQR line leaves out the hyperfine field of that order, which would split it.", "The remaining notes are on the crystal's structure and ground state.", "r²SCAN can give a metal moments that are too large, or that the real one lacks, and can choose the wrong order."], "caution": "Some of these results are doubtful; see the notes after them.", "structure": {"cell": {"a": 3.959, "c": 5.267}, "sites": [["Y", "1a", 0, 0, 0], ["Mn", "2e", 0, 0.5, 0.5], ["Si", "2h", 0.5, 0.5, 0.2213], ["C", "1b", 0, 0, 0.5]], "relaxed_in": "r²SCAN", "starting_structure": "a calculated one from the Alexandria database"}, "values": {"sites": {"Y": {"Vzz_1e21_V_per_m2": -5.0, "asymmetry": 0.32}, "Mn": {"Vzz_1e21_V_per_m2": -4.86, "asymmetry": 0.57, "Vzz_axis": "at right angles to c (towards a neighbouring C)", "isotope": "55Mn", "quadrupole_coupling_size_MHz": 38.7, "highest_NQR_line_MHz": 11.0}, "Si": {"Vzz_1e21_V_per_m2": 1.29, "asymmetry": 0.21}, "C": {"Vzz_1e21_V_per_m2": 1.64, "asymmetry": 0.07}}}, "ground_state": {"method": "r²SCAN", "program": "dft", "energy_above_hull_meV_per_atom": 68, "magnetic_order": "antiferromagnetic"}, "notes_on_the_results": {"notes": ["By Löwdin's projections, Mn's d orbitals hold 5.82 electrons, and dxy + dx²−y² − (dxz + dyz)/2 − dz² is +0.20, with z along the axis of Vzz. These counts move charge from anions to cations, so they compare only between sites with like neighbours, and to about 0.03 electron. A positive imbalance makes Vzz more positive, but uneven p orbitals, which aren't counted, often outweigh it.", "At Y, Si and C, a coarser mesh of k-points may change the gradient by up to a quarter, or by 0.04 × 10²¹ V/m² where it is small.", "The remaining notes are on the crystal's structure and ground state.", "In its magnetic order, a distortion strains the crystal by up to 0.9%, which is averaged out in the structure that is given."]}, "run_times": {"this_property": ["r²SCAN single point with electric field gradients, 2 runs (12 atoms, spin-polarised): 27 s (600 k-points) and 64 s (1,152 k-points) on 16 vCPUs (AMD EPYC).", "r²SCAN single point (12 atoms, 600 k-points, spin-polarised): 34 s on 16 vCPUs (AMD EPYC).", "Together these used 33 vCPU-minutes."]}}